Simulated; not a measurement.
{"formula": "AgSi23", "space_group": "Pm-3n", "property": "electric field gradients and quadrupole couplings", "method": {"name": "r²SCAN", "program": "dft", "known_error": "In our tests on 74 crystals, 83 quadrupole couplings of various elements lay typically 10% from the measured ones, and within 25% four times in five, though small ones can be far off."}, "notes": ["The gradients are for atoms at rest. Vzz is the tensor's principal value of largest size. A site's number counts its element's sites in the structure's order."], "values": {"sites": {"Ag": {"Vzz_1e21_V_per_m2": 0.0}, "Si1": {"Vzz_1e21_V_per_m2": 0.11, "asymmetry": 0.0, "Vzz_axis": "along ⟨100⟩"}, "Si2": {"Vzz_1e21_V_per_m2": 0.3, "asymmetry": 0.0, "Vzz_axis": "along ⟨111⟩ (towards a neighbouring Si)"}, "Si3": {"Vzz_1e21_V_per_m2": 0.77, "asymmetry": 0.48, "Vzz_axis": "at 52° to its shortest bond (to Si)"}}}, "structure": {"cell": {"a": 10.19}, "sites": [["Ag", "2a", 0, 0, 0], ["Si", "6c", 0.25, 0, 0.5], ["Si", "16i", 0.1828, 0.1828, 0.1828], ["Si", "24k", 0, 0.3083, 0.1169]], "relaxed_in": "r²SCAN", "starting_structure": "a calculated one from the Alexandria database"}, "ground_state": {"method": "r²SCAN", "program": "dft", "energy_above_hull_meV_per_atom": 136, "magnetic_order": "none"}, "notes_on_the_results": {"notes": ["At Si1, a coarser mesh of k-points changes the gradient by 16%.", "By Löwdin's projections, Si1's p orbital along the axis of Vzz holds 0.95 electrons, and the two across it 0.91 each on average; Si2's p orbital along the axis of Vzz holds 0.95 electrons, and the two across it 0.92 each on average; Si3's p orbital along the axis of Vzz holds 0.92 electrons, and the two across it 0.93 each on average. These counts move charge from anions to cations, so they compare only between sites with like neighbours, and to about 0.03 electron. In our tests an imbalance of under 0.2 electron followed the gradient poorly.", "The remaining notes are on the crystal's structure and ground state.", "The ground state's Fermi level lies about 0.5 eV above a gap of about 0.4 eV, with 2 electrons between them for every 48 atoms."]}, "run_times": {"this_property": ["r²SCAN single point with electric field gradients, 2 runs (48 atoms): 14 s (54 k-points) and 33 s (5×5×5 k-mesh) on 16 vCPUs (Intel Xeon).", "r²SCAN single point (48 atoms, 5×5×5 k-mesh): 40 s on 16 vCPUs (Intel Xeon).", "Together these used 23 vCPU-minutes."]}}